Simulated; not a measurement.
{"formula": "Sr2MnF6", "space_group": "P4_2/mnm", "property": "band gap", "method": {"name": "HSE06, without phonons or spin–orbit coupling", "program": "dft"}, "notes": ["The least direct gap is taken within one spin.", "Excitations within a partly filled d shell can absorb light far below this gap.", "The remaining notes are on the crystal's structure and ground state.", "r²SCAN+U can choose the wrong magnetic order, or give one to a crystal that really has none."], "caution": "The crystal's structure or ground state is in some doubt; see the notes after the results.", "values": {"band_gap_eV": 5.05, "gap_type": "indirect", "valence_top_at": "R", "conduction_bottom_at": "Γ", "least_direct_gap_eV": 5.17, "least_direct_gap_at": "Γ", "sizes_of_the_largest_moments_within_atomic_spheres_μB": {"Mn": 4.3}}, "structure": {"cell": {"a": 5.299, "c": 10.972}, "sites": [["Sr", "4e", 0, 0, 0.3345], ["Mn", "2a", 0, 0, 0], ["F", "4f", 0.2849, 0.2849, 0], ["F", "8j", 0.318, 0.318, 0.3485]], "relaxed_in": "r²SCAN+U (U = 1.7 eV on Mn)", "starting_structure": "a calculated one from the Alexandria database"}, "ground_state": {"method": "r²SCAN+U", "program": "dft", "energy_above_hull_meV_per_atom": 104, "band_gap_eV": 3.91, "magnetic_order": "ferromagnetic", "kind_of_order_is_decided_in_this_method": false}, "notes_on_the_results": {"notes": ["Both edges belong to the majority spin.", "The remaining notes are on the crystal's structure and ground state.", "The magnetic order is undecided, since the lowest states are too close to rank with confidence.", "The gap depends on the order: in r²SCAN+U and on the same k-points, another state, with opposed spins and no net moment, has a gap that is 0.18 eV wider."], "on_the_method": {"known_error": "We have no test on such salts of divalent manganese, and in our tests on ten ionic halides without moments, to which it gave 4 to 6 eV, HSE06 was 1.1 to 2.6 eV narrower than the measured band gap."}}, "run_times": {"this_property": ["HSE06 single point with band energies (18 atoms, 16 k-points, bands at 3 k-points, spin-polarised): 25 s on 16 vCPUs (AMD EPYC)."]}}